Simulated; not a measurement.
{"formula": "C13H14ClNO7S", "space_group": "P-1", "property": "Bader charges", "method": {"name": "r²SCAN+rVV10, with Bader's analysis of the density", "program": "our DFT code", "known_error": "In our tests on over 100 crystals, our DFT code's and VASP's mean charges of an element differed by 0.01 e in the median, and by about 0.3 e at most, in perchlorates, where our DFT code's match a calculation with all the electrons."}, "notes": ["Sites are numbered by element in the order of the structure's list, and are given only where an element's atoms differ by 0.05 e or more.", "A Bader charge is not an oxidation state: in a salt it's usually smaller, and in an alloy it also counts how the atoms share the space.", "Our own script averages the atoms' charges, and gives any maximum of the density on a bond between two like atoms of a non-metal or metalloid to those atoms.", "The remaining notes are on the crystal's structure and ground state.", "In a crystal of molecules, the gap in r²SCAN+rVV10 was typically 35 to 45% narrower than by G₀W₀ in our tests."], "values": {"mean_charges_e": {"C": 0.45, "H": 0.09, "O": -1.23, "N": -1.51, "S": 3.14, "Cl": -0.25}, "charges_of_unlike_sites_e": {"C1": 0.04, "C2": 0.04, "C3": -0.01, "C4": 0.03, "C5": 1.74, "C6": -0.04, "C7": 0.38, "C8": 1.72, "C9": -0.2, "C10": 0.0, "C11": 0.49, "C12": 1.35, "C13": 0.38, "H1": 0.1, "H2": 0.13, "H3": 0.13, "H4": 0.09, "H5": 0.09, "H6": 0.11, "H7": 0.07, "H8": 0.09, "H9": 0.09, "H10": 0.06, "H11": 0.05, "H12": 0.11, "H13": 0.13, "H14": 0.09, "O1": -1.22, "O2": -1.22, "O3": -1.14, "O4": -1.15, "O5": -1.14, "O6": -1.37, "O7": -1.38}, "mean_basin_volumes_Å3": {"C": 8.8, "H": 6.2, "O": 16.0, "N": 15.8, "S": 5.5, "Cl": 31.1}}, "structure": {"cell": {"a": 7.84, "b": 8.537, "c": 11.649, "alpha": 92.28, "beta": 105.22, "gamma": 89.62}, "sites": [["C", "2i", 0.009, 0.2113, 0.4478], ["C", "2i", 0.0246, 0.0974, 0.3628], ["C", "2i", 0.1238, 0.9899, 0.6953], ["C", "2i", 0.1484, 0.7627, 0.5207], ["C", "2i", 0.203, 0.3742, 0.9069], ["C", "2i", 0.2107, 0.8644, 0.0399], ["C", "2i", 0.2274, 0.5926, 0.7976], ["C", "2i", 0.2618, 0.3417, 0.1286], ["C", "2i", 0.2829, 0.9613, 0.6666], ["C", "2i", 0.2965, 0.8504, 0.5787], ["C", "2i", 0.2991, 0.2793, 0.0127], ["C", "2i", 0.3069, 0.0161, 0.0653], ["C", "2i", 0.3442, 0.5247, 0.2876], ["H", "2i", 0.0906, 0.6257, 0.7888], ["H", "2i", 0.1502, 0.0768, 0.3426], ["H", "2i", 0.1152, 0.0808, 0.7611], ["H", "2i", 0.1239, 0.8589, 0.95], ["H", "2i", 0.1533, 0.6765, 0.451], ["H", "2i", 0.1285, 0.854, 0.1021], ["H", "2i", 0.2387, 0.5209, 0.7207], ["H", "2i", 0.2104, 0.5696, 0.2745], ["H", "2i", 0.3021, 0.766, 0.0541], ["H", "2i", 0.3127, 0.695, 0.8099], ["H", "2i", 0.3677, 0.4323, 0.3517], ["H", "2i", 0.4199, 0.8352, 0.5541], ["H", "2i", 0.4406, 0.285, 0.0208], ["H", "2i", 0.4408, 0.6185, 0.3138], ["O", "2i", 0.0649, 0.3347, 0.838], ["O", "2i", 0.1502, 0.2864, 0.1694], ["O", "2i", 0.2329, 0.1238, 0.9876], ["O", "2i", 0.293, 0.5034, 0.9033], ["O", "2i", 0.3665, 0.4613, 0.1753], ["O", "2i", 0.4092, 0.9215, 0.3311], ["O", "2i", 0.4175, 0.2104, 0.7942], ["N", "2i", 0.4433, 0.0559, 0.1501], ["S", "2i", 0.4725, 0.0671, 0.7445], ["Cl", "2i", 0.193, 0.3234, 0.5187]], "relaxed_in": "r²SCAN+rVV10", "starting_structure": "a measured one from the Crystallography Open Database"}, "ground_state": {"method": "r²SCAN+rVV10", "program": "our DFT code", "energy_above_hull_meV_per_atom": 280, "magnetic_order": "none"}, "notes_on_the_results": {"notes": ["The basins leave out 2% of the cell, where the density is under 0.001 electrons per bohr³.", "The remaining notes are on the crystal's structure and ground state.", "Its volume ends 6% smaller than in the measured structure from which it began. The calculation leaves out thermal and zero-point expansion."]}, "run_times": {"this_property": ["Our DFT code, r²SCAN+rVV10 single point with Bader charges (74 atoms, 60 k-points): 1.9 min on 16 vCPUs (Intel Xeon)."]}}